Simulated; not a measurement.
{"formula": "Fe3Rh5", "space_group": "Cmmm", "property": "relaxed structure and formation energy", "method": {"name": "r²SCAN", "program": "dft", "known_error": "On magnetic metals in our tests, it missed measured formation enthalpies by 0.08 eV per atom and volumes by 2% on average. Its competing phases and elements may have used any of our builds. Put on one zero, their energies agreed within 0.13 meV per atom in nine of ten, but about one magnetic run in fifty ended in another state."}, "notes": ["A learned potential took the relaxation's first steps, and DFT finished it. No distortion of lower symmetry was looked for, except any that an order of spins or orbitals brings, so the crystal may be unstable against one.", "The hull is built from a list of measured and predicted phases of these elements, in the same method. Most of those were relaxed by a learned potential and then loosely by DFT, which in a few left the potential's cell as it was.", "In our tests the cohesive energies of 22 transition metals missed by 0.4 eV per atom on average, and a compound carries its elements' errors in proportion.", "The states at the Fermi level are averaged over about 0.1 eV.", "A label such as Fe1 counts that element's sites, in the structure's order.", "The formation energy is relative to ferromagnetic bcc Fe and fcc Rh.", "Our list of phases has no other structure of this formula, so none was compared.", "r²SCAN puts the magnetic metals Cr, Fe and Co too low in energy beside many of their compounds, so one that has been made can seem unstable, most of all where that element is among its competing phases. In our tests, the formation energies of CoSb, Co₂P, Zr₂Co, HfCo₂, FeGe, FeSi and Cr₃Si lay about 0.1 to 0.2 eV per atom above measured ones, but those of Pt's alloys with Cr or Fe (CrPt₃, FePt, FePt₃ and Fe₃Pt) lay about as far below.", "The calculation leaves out spin–orbit coupling, which is strong on Rh, and can change or remove the moments, and with them the order and any gap.", "r²SCAN can give a metal moments that are too large, or that the real one lacks, and can choose the wrong order."], "caution": "Some of these results are doubtful; see the notes after them.", "structure": {"cell": {"a": 6.863, "b": 7.96, "c": 3.96}, "sites": [["Fe", "2a", 0, 0, 0], ["Fe", "4j", 0, 0.2768, 0.5], ["Rh", "2b", 0.5, 0, 0], ["Rh", "4e", 0.25, 0.25, 0], ["Rh", "4h", 0.2197, 0, 0.5]], "relaxed_in": "r²SCAN", "before_relaxation": {"source": "a calculated one from the Alexandria database", "space_group": "Cmmm", "cell": {"a": 7.443, "b": 7.654, "c": 3.796}, "sites": [["Fe", "2a", 0, 0, 0], ["Fe", "4j", 0, 0.2507, 0.5], ["Rh", "2b", 0.5, 0, 0], ["Rh", "4e", 0.25, 0.25, 0], ["Rh", "4h", 0.2437, 0, 0.5]]}}, "values": {"formation_energy_eV_per_atom": -0.117, "energy_above_hull_meV_per_atom": 62, "cohesive_energy_eV_per_atom": 5.27, "band_gap_eV": 0.0, "states_at_fermi_level_per_eV_per_atom": 0.65, "unenhanced_sommerfeld_coefficient_mJ_per_K2_per_mol_of_atoms": 1.53, "density_g_per_cm3": 10.47, "volume_Å3_per_atom": 13.52, "magnetic_order": "ferromagnetic", "kind_of_order_is_decided_in_this_method": false, "net_moment_μB_per_formula_unit": 13.23, "dimensions_of_bonding": 3, "is_polar": false, "nearest_neighbours_Å": {"Fe–Rh": 2.49, "Rh–Rh": 2.63}, "neighbours": {"Fe1": "8 Rh (4 at 2.49 and 4 at 2.63 Å) and 4 Fe at 2.96 Å [distorted cuboctahedron]", "Fe2": "10 Rh at 2.62 to 2.67 Å and 2 Fe at 2.96 Å [cuboctahedron]", "Rh1": "8 Rh (4 at 2.63 and 4 at 2.76 Å) and 4 Fe at 2.66 Å [cuboctahedron]", "Rh2": "6 Fe at 2.63 Å and 6 Rh (2 at 2.63 and 4 at 2.81 Å) [cuboctahedron]", "Rh3": "6 Fe (2 at 2.49, 2 at 2.62 and 2 at 2.67 Å) and 7 Rh (2 at 2.76, 4 at 2.81 and 1 at 3.02 Å)"}, "lowest_mixture_of_other_formulas": [{"formula": "FeRh", "space_group": "Pm-3m", "share_of_atoms": 0.667, "formation_energy_eV_per_atom": -0.235, "structure_is_from": "the Materials Project"}, {"formula": "FeRh7", "space_group": "Fm-3m", "share_of_atoms": 0.333, "formation_energy_eV_per_atom": -0.065, "structure_is_from": "Alexandria"}], "energy_above_that_mixture_meV_per_atom": 62, "lower_form_from_the_search_of_magnetic_orders": {"space_group": "Amm2", "cell": {"a": 4.035, "b": 6.768, "c": 7.945}, "sites": [["Fe", "2a", 0, 0, 0], ["Fe", "2a", 0, 0, 0.4444], ["Fe", "2b", 0.5, 0, 0.6989], ["Rh", "2b", 0.5, 0, 0.2438], ["Rh", "4d", 0, 0.2189, 0.7205], ["Rh", "4e", 0.5, 0.224, 0.9684]]}}, "notes_on_the_results": {"notes": ["The search of magnetic orders also led to another form, with space group Amm2 and 13.56 Å³ per atom, which is 6 meV per atom lower, and which the energy above the hull doesn't count. That form is ferromagnetic, with moments of up to 3.39 μB within atomic spheres.", "Neighbours in that form: Fe1 has 10 Rh at 2.54 to 2.80 Å. Fe2 has 10 Rh at 2.57 to 2.76 Å and 2 Fe at 2.86 Å [cuboctahedron]. Fe3 has 8 Rh (4 at 2.51 and 4 at 2.62 Å) and 2 Fe at 2.86 Å. Rh1 has 4 Fe (2 at 2.57 and 2 at 2.80 Å) and 8 Rh (2 at 2.58, 2 at 2.66 and 4 at 2.78 Å) [cuboctahedron]. Rh2 has 6 Fe at 2.51 to 2.67 Å and 7 Rh at 2.78 to 2.96 Å. Rh3 has 6 Fe (2 at 2.54, 2 at 2.62 and 2 at 2.76 Å) and 7 Rh at 2.58 to 3.03 Å.", "The other values and the later notes are of the crystal, and not of that form.", "The magnetic order is undecided, since the lowest states are too close to rank with confidence."]}, "run_times": {"relaxation_and_ground_state": ["The learned potential PET-OMat, first guess at the structure, which DFT may not use (8 atoms): 14 s on 4 vCPUs (AMD EPYC).", "r²SCAN single point, 11 runs: from 14 s (8 atoms, 448 k-points, light settings) to 70 s (8 atoms, 448 k-points, spin-polarised, light settings) on 4 vCPUs (Intel Xeon), summing to 5.1 min.", "r²SCAN single point, 19 runs (spin-polarised): from 8 s (16 atoms, 224 k-points, light settings) to 29 s (16 atoms, 400 k-points) on 16 vCPUs, summing to 5.3 min.", "r²SCAN relaxation, 7 runs (spin-polarised): from 10 s (8 atoms, 336 k-points, 4 steps) to 77 s (16 atoms, 200 k-points, 11 steps) on 16 vCPUs, summing to 4.2 min.", "r²SCAN single point with band energies (8 atoms, 1,000 k-points, bands at 336 k-points, spin-polarised): 26 s on 16 vCPUs (AMD EPYC).", "Together these used 3.0 vCPU-hours."]}}